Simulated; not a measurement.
{"material": "Hf0.5Zr0.5O2 with Ce on 6.25% of the cation sites, as a (001) film at -3% biaxial strain", "wanted": "its permittivity, stiffness and piezoelectric constants", "series": ["Hf0.5Zr0.5O2 with 2 X on cation sites, in a cell of 32 formula units, as a (001) film at -3% strain: the element X changes", "Hf0.5Zr0.5O2 with 2 Ce on cation sites, in a cell of 32 formula units, as a (001) film: the strain changes", "Fluorite oxides with 2 Ce on cation sites, in a cell of 32 formula units, as a (001) film at -3% strain: the host changes"], "method": "Plane-wave PAW DFT in our DFT code, at 0 K, in a neutral periodic cell of 32 formula units, Hf15Zr15Ce2O64, with a smooth cutoff centred at 570 eV (510 in HSE06). Structures were searched with the learned potential PET-MAD, and relaxed on the forces of r²SCAN+rVV10. The cations are in one fixed quasi-random arrangement. The search for the tetragonal phase leans against forms in which Hf and Zr lose their eighth bond, so such a form can lie lower. The film is a bulk cell with no surfaces, whose plane is held at this strain from the same composition's stress-free polar phase (positive is tensile). It can stretch and shear out of that plane. The other phases are clamped to that plane, each in the lowest of the orientations that fit it best. One that wasn't found may last in an orientation that fits less well. Values in r²SCAN, PBEsol and LDA are each relaxed again in that functional, on its own lattice. Gaps are between the last filled and the first empty level on four k-points that include Γ, after a search for lower electronic states, and HSE06's are on the r²SCAN+rVV10 structures. Optical permittivities and Born charges are by perturbation theory, on k-points that our DFT code refines. The ions' harmonic response, the stiffness and the Berry phases are by finite differences on the k-point (¼, ¼, ¼).", "definitions": "Permittivities are relative and at fixed strain, stiffnesses are at fixed field, and piezoelectric constants are the proper ones. All are those of one domain, with no part from moving walls, hopping defects or a change of phase. Axes 1, 2 and 3 are x, y and z, which lie along or near each cell's a, b and c. In the polar phase a is the long axis, and c points along the polarisation as counted from the fluorite structure. The tetragonal phase has a cell like the fluorite's, and its fourfold axis is that of its largest shift, which is usually a. d33f is along the normal of the film, with the plane across it clamped. A mean is a third of the trace. Stiffnesses are the slopes of the stress in the strained state, and C13 is that of σ3. The effective polar frequency is that at which one vibration with all the Born charges' strength would give the ions' part of the permittivity. The shifts are means along axis 3, for a field or a strain along it, and linearity is tested only there. Coordinations are Hoppe's effective ones.", "known_errors": ["Mean errors of r²SCAN+rVV10 against measurements at room temperature, with marks that were set beforehand: monoclinic and polar fluorites' static permittivity, 17% on 4 values (mark 25%); bulk yttria-stabilised zirconia's static permittivity, 21% on 4 values (mark 20%) and 44% on 1 change with doping, which misses; doped tetragonal and cubic films' static permittivity, 41% on 6 values (mark 25%), which misses; yttria-stabilised zirconia's optical permittivity, 9% on 1 value (mark 10%).", "For HfO2 and its alloys alone, the sizes were off by these amounts: static permittivity −31 to +145% (8 values).", "For ZrO2 and its alloys alone, the sizes were off by these amounts: static permittivity −11 to +27% (6 values); optical permittivity +9% (1 value).", "Laboratories differ by up to about half on these permittivities. Stiffnesses, piezoelectric constants, strained films and uncompensated vacancies weren't checked against measurements.", "Against denser k-meshes, in one or two doped cells, the semilocal permittivities, stiffnesses and e33 moved by 0.2% at most, and the shears' e by under 2%, but the one k-point splits tetragonal HfO2's two equal principal values by up to 6%.", "In 16 polar cells VASP, along our DFT code's patterns of shifts, differed on average by 2.9% in the ions' part of ε33, 3.7% in e33 and 0.6% in C33.", "In 3 doped hafnias, the standard deviation between two or three quasi-random arrangements was 0 to 2% in the monoclinic phase's mean static permittivity, 1 to 5% in the polar one's, 18 to 39% in the tetragonal one's and 7 to 43% in e33.", "In 5 doped zirconias, the standard deviation between two or three quasi-random arrangements was 0 to 1% in the monoclinic phase's mean static permittivity, 1 to 10% in the polar one's, 2 to 7% in the tetragonal one's and 3 to 32% in e33."], "doubts": ["Some of these results are doubtful; see the notes after them."], "phases": {"polar orthorhombic (Pca2₁)": {"mean_static_permittivity": {"r²SCAN+rVV10": 22.1, "r²SCAN": 22.6, "PBEsol": 23.4, "LDA": 22.4}, "static_permittivity_normal_to_the_film": {"r²SCAN+rVV10": 24.6, "r²SCAN": 25.0, "PBEsol": 25.6, "LDA": 24.5}, "static_permittivity_11_22_33": {"r²SCAN+rVV10": [19.1, 22.6, 24.6], "r²SCAN": [19.6, 23.1, 25.0], "PBEsol": [20.3, 24.3, 25.6], "LDA": [19.4, 23.4, 24.5]}, "mean_optical_permittivity": {"r²SCAN+rVV10": 5.05, "r²SCAN": 5.03, "PBEsol": 5.52, "LDA": 5.52}, "e33_C_per_m2": {"r²SCAN+rVV10": -0.66, "r²SCAN": -0.43, "PBEsol": -0.58, "LDA": -0.84}, "e31_C_per_m2": {"r²SCAN+rVV10": -0.6, "r²SCAN": -0.67, "PBEsol": -0.53, "LDA": -0.41}, "e32_C_per_m2": {"r²SCAN+rVV10": -1.83, "r²SCAN": -1.75, "PBEsol": -1.74, "LDA": -1.75}, "e15_C_per_m2": {"r²SCAN+rVV10": 0.06, "r²SCAN": 0.05, "PBEsol": 0.09, "LDA": 0.13}, "e24_C_per_m2": {"r²SCAN+rVV10": 0.89, "r²SCAN": 0.88, "PBEsol": 0.94, "LDA": 0.97}, "d33f_pm_per_V": {"r²SCAN+rVV10": -1.57, "r²SCAN": -1.03, "PBEsol": -1.41, "LDA": -1.96}, "C11_C22_C33_GPa": {"r²SCAN+rVV10": [471, 399, 430], "r²SCAN": [461, 402, 432], "PBEsol": [452, 386, 418], "LDA": [478, 403, 439]}, "C23_C13_C12_GPa": {"r²SCAN+rVV10": [165, 155, 221], "r²SCAN": [164, 150, 214], "PBEsol": [161, 154, 214], "LDA": [170, 169, 231]}, "C44_C55_C66_GPa": {"r²SCAN+rVV10": [95, 104, 153], "r²SCAN": [94, 100, 150], "PBEsol": [87, 97, 145], "LDA": [91, 103, 153]}, "gap_eV": {"r²SCAN+rVV10": 2.52, "r²SCAN": 2.47, "PBEsol": 2.2, "LDA": 2.26, "HSE06": 4.18}, "lattice_constants_A": {"r²SCAN+rVV10": [5.112, 4.915, 5.201], "r²SCAN": [5.127, 4.926, 5.213], "PBEsol": [5.103, 4.909, 5.196], "LDA": [5.058, 4.874, 5.16]}, "what_explains_them_in_r²SCAN+rVV10": {"angles_deg": [89.5, 90.1, 90.0], "volume_per_cation_site_A3": 32.67, "density_g_per_cm3": 8.498, "by_element": {"Ce": {"coordination": 6.6, "bond_A": 2.237, "bader_charge_e": 2.4, "mean_born_charge_e": 5.54, "shift_against_O_pm_per_MV_per_cm": 1.08, "shift_against_O_pm_per_percent_of_strain": -1.23}, "Hf": {"coordination": 6.8, "bond_A": 2.112, "bader_charge_e": 2.72, "mean_born_charge_e": 5.28, "shift_against_O_pm_per_MV_per_cm": 0.74, "shift_against_O_pm_per_percent_of_strain": -0.65}, "Zr": {"coordination": 6.8, "bond_A": 2.123, "bader_charge_e": 2.68, "mean_born_charge_e": 5.38, "shift_against_O_pm_per_MV_per_cm": 0.78, "shift_against_O_pm_per_percent_of_strain": -0.69}, "O": {"coordination": 3.4, "bond_A": 2.12, "bader_charge_e": -1.34, "mean_born_charge_e": -2.67}}, "mean_stress_in_the_plane_GPa": -15.1, "anions'_mean_polar_shift_A": 0.3, "effective_polar_frequency_per_cm": 325, "ions'_part_of_the_permittivity_33": {"linear": 19.6, "between fields of ±1 MV/cm": 19.6}, "with_the_ions_clamped": {"e33_C_per_m2": 0.7, "C33_GPa": 456}, "ions'_part_of_e33_C_per_m2": {"linear": -1.36, "between strains of ±0.5%": -1.36}}}, "tetragonal (P4₂/nmc)": {"orientation": "It has its fourfold axis along the film's normal.", "mean_static_permittivity": {"r²SCAN+rVV10": 44.6, "r²SCAN": 53.6, "PBEsol": 46.2, "LDA": 36.9}, "static_permittivity_normal_to_the_film": {"r²SCAN+rVV10": 18.5, "r²SCAN": 18.6, "PBEsol": 19.9, "LDA": 20.1}, "static_permittivity's_principal_values": {"r²SCAN+rVV10": [18.5, 50.1, 65.0], "r²SCAN": [18.6, 60.4, 81.8], "PBEsol": [19.9, 51.4, 67.4], "LDA": [20.1, 40.5, 50.2]}, "mean_optical_permittivity": {"r²SCAN+rVV10": 5.06, "r²SCAN": 5.04, "PBEsol": 5.55, "LDA": 5.58}, "gap_eV": {"r²SCAN+rVV10": 2.77, "r²SCAN": 2.71, "PBEsol": 2.46, "LDA": 2.54, "HSE06": 4.31}, "lattice_constants_A": {"r²SCAN+rVV10": [5.112, 4.915, 5.255], "r²SCAN": [5.127, 4.926, 5.281], "PBEsol": [5.103, 4.909, 5.235], "LDA": [5.058, 4.874, 5.168]}, "share_of_Hf_and_Zr_with_eight_bonds_of_those_that_vacancies_allow": {"r²SCAN+rVV10": 1.0, "r²SCAN": 1.0, "PBEsol": 1.0, "LDA": 1.0}, "what_explains_them_in_r²SCAN+rVV10": {"volume_per_cation_site_A3": 33.01, "density_g_per_cm3": 8.411, "by_element": {"Ce": {"coordination": 7.5, "bond_A": 2.272, "bader_charge_e": 2.41, "mean_born_charge_e": 5.4, "shift_against_O_pm_per_MV_per_cm": 0.44}, "Hf": {"coordination": 6.4, "bond_A": 2.122, "bader_charge_e": 2.73, "mean_born_charge_e": 5.35, "shift_against_O_pm_per_MV_per_cm": 0.56}, "Zr": {"coordination": 6.7, "bond_A": 2.142, "bader_charge_e": 2.69, "mean_born_charge_e": 5.44, "shift_against_O_pm_per_MV_per_cm": 0.45}, "O": {"coordination": 3.3, "bond_A": 2.139, "bader_charge_e": -1.35, "mean_born_charge_e": -2.7}}, "mean_stress_in_the_plane_GPa": -8.9, "anions'_mean_tetragonal_shift_along_a_b_c_A": [0.0, 0.02, 0.26], "effective_polar_frequency_per_cm": 213, "ions'_part_of_the_permittivity_33": {"linear": 13.7, "between fields of ±1 MV/cm": 13.7}}}, "monoclinic (P2₁/c)": {"orientation": "It has its long axis (when stress-free) along the film's normal and its twofold axis in the film's plane.", "mean_static_permittivity": {"r²SCAN+rVV10": 18.3, "r²SCAN": 18.7, "PBEsol": 19.2, "LDA": 18.3}, "static_permittivity_normal_to_the_film": {"r²SCAN+rVV10": 16.0, "r²SCAN": 16.2, "PBEsol": 16.5, "LDA": 15.8}, "static_permittivity's_principal_values": {"r²SCAN+rVV10": [15.7, 19.0, 20.1], "r²SCAN": [15.9, 19.5, 20.8], "PBEsol": [16.3, 19.8, 21.3], "LDA": [15.6, 18.9, 20.3]}, "mean_optical_permittivity": {"r²SCAN+rVV10": 4.9, "r²SCAN": 4.84, "PBEsol": 5.32, "LDA": 5.34}, "gap_eV": {"r²SCAN+rVV10": 2.7, "r²SCAN": 2.62, "PBEsol": 2.38, "LDA": 2.45, "HSE06": 4.38}, "lattice_constants_A": {"r²SCAN+rVV10": [5.112, 4.915, 5.42], "r²SCAN": [5.127, 4.926, 5.472], "PBEsol": [5.103, 4.909, 5.439], "LDA": [5.058, 4.874, 5.38]}, "what_explains_them_in_r²SCAN+rVV10": {"angles_deg": [97.4, 90.0, 90.0], "volume_per_cation_site_A3": 33.76, "density_g_per_cm3": 8.224, "by_element": {"Ce": {"coordination": 6.5, "bond_A": 2.22, "bader_charge_e": 2.4, "mean_born_charge_e": 5.56, "shift_against_O_pm_per_MV_per_cm": 0.6}, "Hf": {"coordination": 6.6, "bond_A": 2.103, "bader_charge_e": 2.71, "mean_born_charge_e": 5.24, "shift_against_O_pm_per_MV_per_cm": 0.43}, "Zr": {"coordination": 6.6, "bond_A": 2.116, "bader_charge_e": 2.67, "mean_born_charge_e": 5.3, "shift_against_O_pm_per_MV_per_cm": 0.44}, "O": {"coordination": 3.3, "bond_A": 2.114, "bader_charge_e": -1.34, "mean_born_charge_e": -2.64}}, "mean_stress_in_the_plane_GPa": -14.3, "effective_polar_frequency_per_cm": 363, "ions'_part_of_the_permittivity_33": {"linear": 11.3, "between fields of ±1 MV/cm": 11.3}}}}, "changes": {"from": "Hf0.5Zr0.5O2 with Ce on 6.25% of the cation sites, as a (001) film at 0% biaxial strain", "the polar phase's static permittivity normal to the film": {"r²SCAN+rVV10": -0.9, "r²SCAN": -1.3, "PBEsol": -0.9, "LDA": -0.4, "methods_agree_on_the_sign": "yes"}, "the polar phase's e33, in C/m²": {"r²SCAN+rVV10": 0.94, "r²SCAN": 1.0, "PBEsol": 0.93, "LDA": 0.86, "methods_agree_on_the_sign": "yes"}, "the polar phase's d33 with its plane clamped, in pm/V": {"r²SCAN+rVV10": 2.67, "r²SCAN": 2.72, "PBEsol": 2.72, "LDA": 2.55, "methods_agree_on_the_sign": "yes"}, "the monoclinic phase's static permittivity normal to the film, with its long axis (when stress-free) along the film's normal and its twofold axis in the film's plane": {"r²SCAN+rVV10": -0.4, "r²SCAN": -0.6, "PBEsol": -0.6, "LDA": -0.4, "methods_agree_on_the_sign": "yes"}}, "r²SCAN+rVV10_structure_of_the_polar_phase": {"cell_A": [[10.224, 0.0, 0.0], [0.0, 9.829, 0.0], [-0.012, 0.084, 10.402]], "fractional_positions": {"Ce": "0.9892 0.0001 0.9922; 0.7594 0.4973 0.7427", "Hf": "0.9837 0.9877 0.5005; 0.0179 0.7598 0.2495; 0.9863 0.4875 0.4955; 0.0176 0.2620 0.7479; 0.7325 0.7600 0.4973; 0.7329 0.2553 0.4968; 0.5143 0.7614 0.7535; 0.5159 0.7601 0.2500; 0.4840 0.4908 0.0013; 0.4836 0.4882 0.5000; 0.5152 0.2560 0.7509; 0.2667 0.9890 0.2514; 0.2350 0.7567 0.0012; 0.2328 0.7582 0.4998; 0.2354 0.2641 0.0030", "Zr": "0.0175 0.7577 0.7479; 0.9849 0.4886 0.0023; 0.0172 0.2609 0.2544; 0.7616 0.9891 0.7447; 0.7679 0.9881 0.2530; 0.7329 0.7626 0.0052; 0.7666 0.4911 0.2508; 0.7322 0.2629 0.0016; 0.4822 0.9912 0.0023; 0.4826 0.9876 0.5008; 0.5162 0.2589 0.2506; 0.2653 0.9890 0.7502; 0.2678 0.4894 0.7501; 0.2681 0.4915 0.2521; 0.2346 0.2572 0.5004", "O": "0.8667 0.8506 0.8708; 0.8780 0.8456 0.6222; 0.8729 0.8481 0.3762; 0.8771 0.8478 0.1301; 0.9404 0.5864 0.8192; 0.8185 0.5843 0.5450; 0.9412 0.5825 0.3093; 0.8128 0.5844 0.0621; 0.8772 0.3411 0.8783; 0.8818 0.3463 0.6189; 0.8698 0.3506 0.3756; 0.8799 0.3527 0.1277; 0.9338 0.0829 0.7899; 0.8103 0.0786 0.5545; 0.9382 0.0845 0.3172; 0.8099 0.0903 0.0726; 0.6169 0.9013 0.8762; 0.6272 0.8906 0.6246; 0.6193 0.8946 0.3766; 0.6283 0.8995 0.1281; 0.6811 0.6710 0.8282; 0.5741 0.6504 0.5807; 0.6865 0.6648 0.3159; 0.5635 0.6621 0.0718; 0.6124 0.3907 0.8787; 0.6250 0.3853 0.6184; 0.6202 0.3967 0.3751; 0.6293 0.3992 0.1259; 0.6856 0.1622 0.8161; 0.5652 0.1550 0.5711; 0.6855 0.1619 0.3177; 0.5619 0.1637 0.0675; 0.3698 0.8502 0.8760; 0.3790 0.8472 0.6251; 0.3692 0.8497 0.3749; 0.3806 0.8512 0.1257; 0.4382 0.5854 0.8191; 0.3176 0.5860 0.5650; 0.4383 0.5876 0.3203; 0.3160 0.5864 0.0676; 0.3690 0.3495 0.8748; 0.3809 0.3496 0.6251; 0.3714 0.3515 0.3756; 0.3810 0.3529 0.1248; 0.4317 0.0863 0.8169; 0.3143 0.0846 0.5693; 0.4362 0.0847 0.3175; 0.3113 0.0874 0.0690; 0.1250 0.8874 0.8697; 0.1299 0.8955 0.6227; 0.1203 0.8970 0.3757; 0.1371 0.8906 0.1293; 0.1885 0.6589 0.8184; 0.0669 0.6581 0.5673; 0.1867 0.6622 0.3198; 0.0643 0.6638 0.0663; 0.1223 0.3959 0.8758; 0.1304 0.3951 0.6256; 0.1225 0.3969 0.3763; 0.1326 0.4016 0.1271; 0.1761 0.1536 0.8308; 0.0653 0.1605 0.5659; 0.1878 0.1613 0.3189; 0.0676 0.1738 0.0771"}}, "notes_on_the_results": {"doubts": ["The methods disagree widely on the polar phase's e33, in C/m²: from -0.84 to -0.43."]}, "run_times": ["one phase's search with PET-MAD, and its r²SCAN+rVV10 relaxations in our DFT code, 6 runs (96 atoms): 213 to 394 s each on 4 vCPUs (AMD EPYC).", "one phase's r²SCAN+rVV10 relaxations in our DFT code as a clamped film, with starts and steps from PET-MAD, 3 runs (96 atoms): 192 to 836 s each on 8 vCPUs (Intel Xeon).", "r²SCAN+rVV10 relaxations and responses to fields and strains, for 3 phases, in our DFT code (96 atoms): 5,448 s on 16 vCPUs (Intel Xeon).", "the phases relaxed again in r²SCAN, in our DFT code, with steps from PET-MAD (96 atoms): 326 s on 8 vCPUs (AMD EPYC).", "r²SCAN relaxations and responses to fields and strains, for 3 phases, in our DFT code (96 atoms): 3,020 s on 16 vCPUs (Intel Xeon).", "the phases relaxed again in PBEsol, in our DFT code, with steps from PET-MAD (96 atoms): 171 s on 8 vCPUs (AMD EPYC).", "PBEsol relaxations and responses to fields and strains, for 3 phases, in our DFT code (96 atoms): 3,141 s on 16 vCPUs (AMD EPYC 9755).", "the phases relaxed again in LDA, in our DFT code, with steps from PET-MAD (96 atoms): 357 s on 8 vCPUs (AMD EPYC 9755).", "LDA relaxations and responses to fields and strains, for 3 phases, in our DFT code (96 atoms): 1,883 s on 16 vCPUs (Intel Xeon 6975P-C).", "HSE06 single points in our DFT code, with a search for lower electronic states (96 atoms): 39 s on one H100."]}